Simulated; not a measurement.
{"formula": "LiSbS2", "space_group": "C2/c", "property": "lattice thermal conductivity", "of": {"temperature_K": 300}, "method": {"name": "the phonons' Boltzmann equation with three-phonon, four-phonon and isotope scattering, and wave-like tunnelling between branches, on forces from r²SCAN", "program": "The DFT code, phono3py 4.13 and FourPhonon 1.3, with our own scripts for the force constants", "known_error": "In our tests near 300 K, some in PBEsol, crystals that were too anharmonic for this method or had imaginary modes came out at 0.3 to 4 times the measured value."}, "notes": ["The crystal is taken as perfectly ordered, and any mixing of its elements on one kind of site, as in a solid solution, would usually lower the conductivity, and greatly if their masses differ widely.", "Wavevectors q are in the reciprocal axes of the conventional cell.", "The values leave out spin–orbit coupling.", "The remaining notes are on the crystal's structure and ground state.", "A real form can lie above another if it is made at high pressure or temperature. DFT can also misrank two forms, as r²SCAN puts rutile above anatase, and hcp Co above bcc."], "caution": "Some of these results are doubtful; see the notes after them.", "structure": {"cell": {"a": 7.962, "b": 7.979, "c": 6.721, "beta": 126.03}, "sites": [["Li", "4e", 0, 0.1262, 0.25], ["Sb", "4e", 0, 0.6441, 0.25], ["S", "8f", 0.2288, 0.1531, 0.7422]], "relaxed_in": "r²SCAN", "starting_structure": "a calculated one from the Materials Project"}, "values": {"conductivity_W_per_m_K": null}, "ground_state": {"method": "r²SCAN", "program": "dft", "energy_above_hull_meV_per_atom": 15, "magnetic_order": "none"}, "notes_on_the_results": {"notes": ["The conductivity isn't settled, since at 300 K the calculated widths of its phonons are on average 72.1% of their frequencies, counting none as over 100%, and we trust this perturbation theory only up to 8%. The fitted force constants give no imaginary phonon.", "The solution itself came to 0.47 W/(m K), as a mean over directions. That and the figures below may be far off, and count as no values. In our tests, crystals that were too anharmonic mostly came out at 0.4 to 0.9 times their measured conductivities, but CuI at 4 times. The force constants were fitted to the forces in 178 randomly displaced supercells, with Born charges found by perturbation theory with r²SCAN.", "By direction, the solution came to 0.51 W/(m K) along a, 0.38 along b and 0.48 along c, and its principal values are 0.38, 0.47 and 0.56. The lowest lies along b.", "The heat capacity is 1.80 MJ/(m³ K). In displacements as large as classical thermal motion's, the cubic forces are 22% of the harmonic ones. The strongest bonds set that figure, which says little of a loosely held atom. Over all the modes, most of which carry little heat, the phonons' widths are on average 72.1% of their frequencies. Four-phonon collisions make 51% of the scattering of those that carry the heat.", "Half of the heat is carried by phonons below 277 cm⁻¹, and nine tenths below 319, in a spectrum that reaches 343. Half is carried by free paths of over 0.56 nm, in modes that hold 4.2% of the heat capacity. Half is carried by phonons that are faster than 1.9 km/s, and half by those that live longer than 0.33 ps. These medians follow whichever modes still carry the heat, so more scattering can raise them.", "By frequency, in steps of 50 cm⁻¹ from zero, the shares of the heat are 25, 6, 2, 5, 8, 22 and 32%. By branch, counted from the lowest at each wavevector, the first 6 carry 6, 13, 7, 1, 1 and 1%, and the other 18 together 70%.", "These are the 8 modes with the largest shares of the heat on this mesh of 1,458 wavevectors, each with its number of equivalent wavevectors, its frequency, speed and lifetime, and their joint share: branch 2 at q = (0, 0, 1/9), ×2, 16 cm⁻¹, 2.5 km/s, 5.1 ps, 2.0%; branch 3 at q = (0, 0, 1/9), ×2, 31 cm⁻¹, 4.4 km/s, 1.2 ps, 1.4%; branch 2 at q = (1/9, 0, −1/9), ×2, 14 cm⁻¹, 2.4 km/s, 4.1 ps, 1.4%; branch 2 at q = (1/9, 1/9, −1/9), ×4, 17 cm⁻¹, 2.2 km/s, 2.6 ps, 1.2%; branch 2 at q = (0, 1/9, 1/9), ×4, 21 cm⁻¹, 2.8 km/s, 1.3 ps, 1.0%; branch 2 at q = (1/9, 0, 0), ×2, 12 cm⁻¹, 2.3 km/s, 3.1 ps, 1.0%; branch 3 at q = (1/9, 0, −1/9), ×2, 22 cm⁻¹, 3.8 km/s, 1.0 ps, 0.9%; branch 3 at q = (1/9, 0, 0), ×2, 26 cm⁻¹, 4.5 km/s, 0.60 ps, 0.7%. The modes nearest Γ also stand for the longer waves that the mesh misses, so their shares, and those of the lowest frequencies, depend on the mesh. The four-phonon rates are sampled at random, so the lifetime and share of a mode that is scattered mostly that way can be far off.", "It would be 32% higher without four-phonon scattering, the same with one isotope of each element, and the same by relaxation times, which treat every collision as resisting the flow. Tunnelling between modes gives 77% of it, or 0.36 W/(m K), which is left out of the shares of the heat above. In grains of 100 nm, whose walls scatter every phonon, it is 0.47 W/(m K), or 100% as much. That includes 0.36 W/(m K) of tunnelling, which was calculated again with the walls' scattering added to the modes' widths. Of the heat in those grains, tunnelling aside, half is carried below 278 cm⁻¹ and nine tenths below 319, and the lowest three branches carry 25%. With tunnelling, the conductivity within such a grain is 0.51 W/(m K) along a, 0.38 along b and 0.47 along c. Tunnelling isn't calculated again for the mean values without four-phonon scattering and with one isotope of each element, but is held at 0.36 W/(m K).", "By the fitted force constants, the lowest optical mode at Γ is 56 cm⁻¹, with 73% of its kinetic energy on S, 15% on Sb and 12% on Li; and the lowest mode of the waves that double the cell, at q = (1/2, 1/2, 0), is 14 cm⁻¹, with 72% of its kinetic energy on S and 24% on Sb. Under 40 cm⁻¹ the fit can be off by tens of cm⁻¹, and can hide a weak instability. A mode can be low because its atoms are heavy, so these shares needn't show which atom is held most loosely.", "At 300 K its phonons are strongly damped. Heat then also shifts their frequencies, which is left out, and can change the value by a third or more.", "A separate calculation of its harmonic spectrum, by frozen waves, found no imaginary mode at its own wavevectors.", "The remaining notes are on the crystal's structure and ground state.", "The crystal lies 15 meV per atom above another structure of this formula, one from our own calculations in space group Pnma.", "Without spin–orbit coupling, a narrow gap in r²SCAN of a compound of Sb, Te, Hg or Tl can be too wide as well as too narrow."]}, "run_times": {"this_property": ["Drawing of randomly displaced supercells: 2 s on 4 vCPUs (Intel Xeon).", "r²SCAN single point, 180 runs: from 6 s (24 atoms, 32 k-points) to 19 s (40 atoms, 32 k-points) on 16 vCPUs, summing to 33 min.", "r²SCAN single point, 2 runs (24 atoms, 18 k-points): 14 to 15 s each on 4 vCPUs (AMD EPYC).", "r²SCAN DFPT permittivity and Born charges with their ground state (8 atoms, 245 k-points, further k-points of its own for the field's response): 43 s on 16 vCPUs (AMD EPYC).", "phono3py and FourPhonon, phonon Boltzmann transport with three-phonon scattering and randomly sampled four-phonon processes, after a fit of force constants to given forces (8 atoms, 1,458 three-phonon q-points): 4.5 min on 16 vCPUs (AMD EPYC).", "Together these used 10 vCPU-hours."]}}